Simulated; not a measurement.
{"material": "amorphous Bi₅₀Si₅₀ oxide", "family": "optical oxide films and glasses", "design": {"base": "Bi", "second": "Si", "second_percent": 50, "third": null, "third_percent": 0, "fourth": null, "fourth_percent": 0}, "nominal_atomic_percent": {"Bi": 18.18, "O": 63.64, "Si": 18.18}, "method": "One cell of this glass, which learned potentials quenched from the melt and DFT then relaxed. One cell's values scatter about the glass's. Springs kept the hot anions from pairing. So fast a quench leaves more disorder than a real glass has, and the composition may really crystallise or unmix. VASP then calculated the cells in r²SCAN+rVV10 at one k-point, without spin. A cell counts as relaxed if no force is over 0.15 eV/Å. A learned potential proposes how the ions follow a strain or a field, and directions in which it slides are pinned. That can leave one cell's modulus a fifth too high. The moduli are Voigt's averages, an upper bound. Neighbours are counted within 1.32 times the cation's usual distance to its three nearest anions, and their means are over the cations. The mean bond length averages each kind of bond's median. The formation energy is from the elements' crystals and molecules, whose runs had their own cutoff and k-meshes, with no correction. The electrons' responses are plain r²SCAN's. The spectrum is of independent electrons on a finer mesh, with the empty bands raised by HSE06's shift. Tauc's line is fitted where α is 30,000 to 200,000 per cm, and no gap is given where it ends well below the cells' lowest transitions. The index is at 633 nm, from ε∞ in a finite field, with that spectrum's dispersion.", "check_against_measurements": {"summary": "Against measurements on dense films and bulk glasses of oxides and oxynitrides, this method's mean error, and its root-mean-square error in a change, were: density 1% low and 5% (45 cases); Young's modulus 18% low and 21% (29 cases); index 1% high and 3% (34 cases); dielectric constant κ 3% low and 37% (76 cases); Tauc gap 13% low and 23% (31 cases, and 1 with no value). Over amorphous materials of all sorts, they were 1% high and 2% for 50 bond lengths, and 1% high and 13% for 53 coordination numbers. No formation energy or thermal conductivity was compared.", "properties": {"density": {"bar": "met", "least_change_taken_as_resolved": "12%"}, "Young's modulus": {"bar": "missed, with an error in a change of 21% (23% among films), against a bar of 11% and 64% for predicting no change", "least_change_taken_as_resolved": "26%"}, "refractive index": {"bar": "missed, with an error in a change of 4.1% among films, against a bar of 3.5% and 19% for predicting no change", "least_change_taken_as_resolved": "7%"}, "dielectric constant κ": {"bar": "missed, with an error in a change of 37% (45% among films), against a bar of 15% and 90% for predicting no change", "least_change_taken_as_resolved": "57%"}, "Tauc gap": {"bar": "missed, with an error in a change of 23%, against a bar of 9% and 39% for predicting no change", "least_change_taken_as_resolved": "26%"}, "mean bond length": {"bar": "missed, with an error in a change of 2.7% among films, against a bar of 2% and 22% for predicting no change", "least_change_taken_as_resolved": "4%"}, "mean coordination number": {"bar": "missed, with an error in a change of 13% (15% among films), against a bar of 10% and 69% for predicting no change", "least_change_taken_as_resolved": "17%"}}}, "atoms_in_the_cell": {"Bi": 18, "O": 63, "Si": 18}, "density_g_per_cm3": 5.909, "youngs_modulus_gpa": 58.336, "mean_coordination": 4.722, "mean_bond_length_angstrom": 2.011, "formation_energy_ev_per_atom": -2.234, "bulk_modulus_gpa": 42.818, "shear_modulus_gpa": 22.914, "failures": [], "structure_from_the_learned_potential": {"cubic_cell_side_angstrom": 11.454, "positions_angstrom": {"Bi": [[6.719, 11.109, 4.133], [7.993, 3.258, 4.766], [0.74, 6.127, 0.4], [0.1, 4.741, 3.723], [0.588, 2.101, 1.518], [6.767, 3.395, 11.254], [6.137, 9.142, 0.565], [5.138, 4.135, 7.868], [1.869, 8.964, 2.111], [9.827, 8.733, 2.525], [10.61, 0.656, 4.39], [6.967, 7.491, 3.798], [10.071, 3.412, 10.109], [0.479, 0.253, 8.879], [2.46, 1.444, 5.706], [3.837, 0.599, 10.652], [8.471, 8.809, 9.402], [0.964, 5.569, 7.149]], "O": [[10.136, 4.242, 7.299], [0.763, 4.43, 9.777], [10.899, 0.353, 10.734], [8.865, 0.133, 1.12], [0.358, 1.264, 6.26], [11.337, 11.353, 1.823], [3.123, 4.122, 8.662], [8.677, 1.438, 3.378], [3.209, 0.268, 1.261], [6.16, 9.084, 5.245], [10.26, 10.624, 8.084], [4.388, 6.378, 4.095], [8.571, 7.134, 1.961], [5.356, 7.516, 1.975], [8.985, 7.599, 4.644], [9.81, 8.449, 6.978], [5.09, 2.071, 7.483], [4.918, 0.663, 3.332], [0.112, 9.916, 5.772], [6.024, 1.077, 10.248], [0.123, 2.557, 3.531], [4.056, 6.727, 6.839], [7.495, 3.908, 6.857], [7.179, 9.134, 7.749], [3.203, 2.691, 2.323], [10.076, 5.582, 0.363], [2.038, 8.43, 6.868], [4.568, 4.423, 5.879], [0.862, 4.497, 1.788], [7.408, 9.319, 2.851], [4.558, 9.189, 7.442], [1.79, 8.389, 11.33], [6.886, 1.657, 5.507], [3.132, 7.827, 9.148], [9.151, 10.768, 5.577], [7.207, 2.199, 1.443], [9.772, 2.403, 5.628], [8.404, 1.942, 10.3], [2.354, 10.418, 9.675], [0.171, 7.547, 2.136], [7.514, 0.965, 8.056], [6.984, 7.939, 10.625], [2.716, 4.245, 11.415], [4.729, 2.765, 0.293], [2.091, 2.049, 10.06], [0.831, 3.61, 6.418], [4.255, 9.461, 11.016], [2.728, 6.992, 2.063], [8.497, 4.698, 9.229], [10.064, 9.413, 0.438], [2.505, 10.9, 6.238], [5.81, 11.17, 6.515], [4.407, 4.989, 1.831], [7.883, 10.685, 10.118], [7.6, 4.871, 1.162], [2.275, 0.761, 3.7], [8.543, 6.268, 6.969], [10.76, 2.137, 8.372], [10.976, 6.381, 5.796], [9.546, 4.911, 2.988], [2.19, 5.631, 5.376], [9.927, 2.54, 1.202], [2.101, 8.997, 4.292]], "Si": [[1.72, 9.576, 5.715], [3.449, 8.056, 7.582], [10.31, 11.012, 0.563], [10.929, 2.741, 6.832], [3.734, 3.695, 1.133], [10.139, 9.997, 6.607], [9.584, 7.146, 6.057], [2.85, 8.998, 10.3], [6.353, 1.191, 6.977], [4.19, 6.48, 2.449], [7.49, 0.733, 9.684], [8.977, 5.562, 1.575], [8.631, 4.774, 7.628], [3.776, 5.791, 5.491], [3.512, 1.05, 2.649], [8.674, 1.631, 1.72], [5.988, 9.553, 6.807], [2.197, 3.67, 9.925]]}}, "structure_relaxed_by_dft": {"cubic_cell_side_angstrom": 11.402, "positions_angstrom": {"Bi": [[6.697, 11.077, 4.134], [7.951, 3.269, 4.681], [0.776, 6.136, 0.442], [0.137, 4.725, 3.753], [0.598, 2.083, 1.516], [6.702, 3.326, 11.195], [6.136, 9.193, 0.574], [5.142, 4.15, 7.802], [1.849, 8.981, 2.1], [9.752, 8.707, 2.513], [10.563, 0.645, 4.386], [6.928, 7.426, 3.752], [10.044, 3.438, 10.116], [0.495, 0.295, 8.824], [2.448, 1.477, 5.71], [3.808, 0.587, 10.603], [8.504, 8.754, 9.394], [0.982, 5.558, 7.139]], "O": [[10.097, 4.253, 7.234], [0.738, 4.457, 9.646], [10.876, 0.383, 10.714], [8.847, 0.081, 1.158], [0.334, 1.253, 6.263], [11.323, 11.228, 1.83], [3.091, 4.117, 8.565], [8.609, 1.428, 3.382], [3.147, 0.271, 1.273], [6.147, 9.019, 5.21], [10.208, 10.553, 8.102], [4.377, 6.346, 4.034], [8.516, 7.063, 1.96], [5.345, 7.519, 1.95], [8.953, 7.621, 4.61], [9.803, 8.392, 6.974], [5.067, 2.061, 7.468], [4.883, 0.684, 3.342], [0.118, 9.892, 5.765], [6.002, 1.031, 10.204], [0.138, 2.53, 3.541], [4.04, 6.663, 6.799], [7.443, 3.89, 6.826], [7.205, 9.092, 7.72], [3.165, 2.7, 2.314], [10.04, 5.499, 0.399], [2.037, 8.383, 6.847], [4.562, 4.377, 5.791], [0.913, 4.459, 1.803], [7.377, 9.27, 2.792], [4.577, 9.113, 7.432], [1.709, 8.38, 11.263], [6.843, 1.655, 5.469], [3.122, 7.769, 9.126], [9.097, 10.719, 5.583], [7.117, 2.096, 1.436], [9.723, 2.412, 5.588], [8.357, 1.955, 10.286], [2.314, 10.366, 9.584], [0.172, 7.514, 2.162], [7.513, 0.982, 8.019], [6.964, 7.929, 10.608], [2.677, 4.258, 11.32], [4.627, 2.704, 0.246], [2.034, 2.059, 9.996], [0.842, 3.586, 6.377], [4.185, 9.448, 11.004], [2.713, 6.971, 1.994], [8.47, 4.702, 9.192], [10.017, 9.339, 0.377], [2.514, 10.868, 6.261], [5.808, 11.108, 6.498], [4.405, 4.974, 1.76], [7.906, 10.644, 10.095], [7.565, 4.761, 1.2], [2.238, 0.77, 3.7], [8.484, 6.242, 6.894], [10.681, 2.162, 8.35], [10.939, 6.355, 5.746], [9.483, 4.868, 3.043], [2.175, 5.604, 5.309], [9.859, 2.515, 1.215], [2.115, 8.981, 4.28]], "Si": [[1.729, 9.551, 5.712], [3.45, 8.001, 7.558], [10.291, 10.933, 0.555], [10.865, 2.743, 6.802], [3.681, 3.686, 1.097], [10.093, 9.95, 6.609], [9.549, 7.122, 6.013], [2.805, 8.962, 10.247], [6.336, 1.191, 6.948], [4.178, 6.466, 2.387], [7.483, 0.725, 9.64], [8.932, 5.485, 1.601], [8.59, 4.761, 7.582], [3.762, 5.75, 5.428], [3.477, 1.059, 2.654], [8.612, 1.59, 1.717], [6.001, 9.488, 6.78], [2.161, 3.677, 9.828]]}}, "run_times": ["melt and quench on the learned potential PET-MAD-S 1.6 (with VASP's single points, to correct its pressure), 6 runs (99 atoms): 6,390 to 7,204 s each on 4 vCPUs (AMD EPYC).", "r²SCAN+rVV10 relaxation in VASP, 6 runs (99 atoms): 409 to 1,026 s each on 16 vCPUs (AMD EPYC).", "r²SCAN response to a field in VASP, 3 runs (99 atoms): 1,127 to 2,641 s each on 16 vCPUs (AMD EPYC).", "r²SCAN response to a field in VASP (again, by damped steps, as the Born charges had missed their sum rule), 2 runs (99 atoms): 1,979 to 2,975 s each on 16 vCPUs (AMD EPYC).", "r²SCAN+rVV10 force constants in VASP, 2 runs (99 atoms): 499 to 574 s each on 16 vCPUs (AMD EPYC).", "r²SCAN+rVV10 elastic constants in VASP, 5 runs (99 atoms): 941 to 1,236 s each on 16 vCPUs (AMD EPYC, Intel Xeon).", "HSE06 levels in VASP, 4 runs (99 atoms): 175 to 271 s each on 16 vCPUs (AMD EPYC, Intel Xeon).", "r²SCAN optical spectrum in VASP, 4 runs (99 atoms): 322 to 689 s each on 16 vCPUs (AMD EPYC, Intel Xeon).", "r²SCAN response to a field in VASP (again, by damped steps, as the Born charges had missed their sum rule), with no result: 3,259 s on 16 vCPUs (AMD EPYC).", "r²SCAN+rVV10 elastic constants in VASP, with no result: 1,149 s on 16 vCPUs (AMD EPYC).", "r²SCAN response to a field in VASP, with no result: 3,434 s on 16 vCPUs (Intel Xeon)."]}